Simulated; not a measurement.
{"formula": "Sr4(CN2)N2", "space_group": "Pnma", "property": "Seebeck coefficient against doping and temperature", "of": {"carriers": "electrons"}, "method": {"name": "Boltzmann equation at a constant relaxation time, on r²SCAN's bands with spin–orbit coupling", "program": "The DFT code and BoltzTraP2 26.3.1", "known_error": "In our only tests with gaps over 1 eV in r²SCAN, on three oxides and TiCoSb, whose gaps reach 2.2 eV, it fell short of all 14 measured coefficients, typically by a third. Our checks add no k-points between the lines that a note describes, so a value can occasionally be off by several times what they show, above all where many bands cross near an edge, as in a supercell."}, "notes": ["Each mass is that of one parabolic band with as many electrons and the same conductivity or Seebeck coefficient.", "The values without an axis are for grains of all orientations side by side.", "While one sign of carrier conducts, the coefficient depends on how the relaxation time changes with energy, and not on its length. The second set of values has scattering in proportion to the density of states, which in doped crystals missed measurements by more, nearly always falling short, and sometimes had the wrong sign.", "The highest power factor is sought among the dopings of 10¹⁷ to 10²¹ per cm³ that give the coefficient the carriers' own sign, and leave the Fermi level within 0.5 eV of the gap.", "Doping only moves the Fermi level in the static crystal's bands, which is crude at 10²¹ per cm³. Phonon drag and polarons are left out, and whether the crystal can be so doped or so heated isn't calculated.", "The remaining notes are on the crystal's structure and ground state.", "The gap in r²SCAN is typically 20 to 30% too narrow, by our tests."], "values": {"net_doping_per_cm3": [1e+18, 1e+19, 1e+20, 1e+21], "seebeck_coefficient_microvolt_per_K": {"300 K": [-395, -205, -66, null], "600 K": [-487, -292, -121, null], "900 K": [-542, -345, -163, -47]}, "seebeck_coefficient_with_scattering_by_density_of_states_microvolt_per_K": {"300 K": [-346, -160, -35, null], "600 K": [-432, -238, -73, null], "900 K": [-482, -286, -104, 11]}, "seebeck_coefficient_by_axis_microvolt_per_K": {"a": {"300 K": [-394, -205, -66, null], "600 K": [-486, -291, -120, null], "900 K": [-537, -340, -155, -20]}, "b": {"300 K": [-396, -207, -68, null], "600 K": [-492, -297, -128, null], "900 K": [-553, -357, -178, -71]}, "c": {"300 K": [-393, -203, -63, null], "600 K": [-482, -287, -113, null], "900 K": [-529, -332, -145, null]}}, "conductivity_over_relaxation_time_1e18_per_ohm_m_s": {"300 K": [0.059, 0.58, 5.2, null], "600 K": [0.054, 0.54, 4.9, null], "900 K": [0.049, 0.49, 4.4, 22]}, "conductivity_over_relaxation_time_by_axis_1e18_per_ohm_m_s": {"a": {"300 K": [0.049, 0.49, 4.3, null], "600 K": [0.045, 0.45, 4.1, null], "900 K": [0.041, 0.4, 3.6, 13]}, "b": {"300 K": [0.073, 0.72, 6.7, null], "600 K": [0.069, 0.68, 6.4, null], "900 K": [0.064, 0.64, 6.0, 44]}, "c": {"300 K": [0.054, 0.53, 4.6, null], "600 K": [0.049, 0.48, 4.2, null], "900 K": [0.042, 0.42, 3.7, null]}}, "undoped_seebeck_coefficient_microvolt_per_K": {"900 K": -798}, "undoped_seebeck_coefficient_with_scattering_by_density_of_states_microvolt_per_K": {"900 K": -818}, "undoped_seebeck_coefficient_by_axis_microvolt_per_K": {"a": {"900 K": -702}, "b": {"900 K": -839}, "c": {"900 K": -834}}, "undoped_conductivity_over_relaxation_time_1e18_per_ohm_m_s": {"900 K": 0.001}, "undoped_conductivity_over_relaxation_time_by_axis_1e18_per_ohm_m_s": {"a": {"900 K": 0.00088}, "b": {"900 K": 0.0013}, "c": {"900 K": 0.00085}}, "undoped_carriers_of_each_sign_per_cm3": {"900 K": 2e+16}, "fermi_level_above_the_conduction_band_bottom_eV": {"300 K": [-0.05, 0.02, 0.15, null], "600 K": [-0.17, -0.04, 0.14, null], "900 K": [-0.3, -0.12, 0.1, 0.49]}, "conductivity_mass_in_electron_masses": {"300 K": [0.48, 0.49, 0.54, null], "600 K": [0.52, 0.52, 0.57, null], "900 K": [0.58, 0.58, 0.63, 1.3]}, "seebeck_mass_in_electron_masses": {"300 K": [0.46, 0.47, 0.49, null], "600 K": [0.48, 0.48, 0.49, null], "900 K": [0.49, 0.49, 0.49, 0.53]}, "highest_power_factor_over_relaxation_time_1e10_W_per_m_K2_s": {"300 K": 2.8, "600 K": 7.3, "900 K": 12}, "doping_at_that_power_factor_per_cm3": {"300 K": 3e+19, "600 K": 7e+19, "900 K": 1e+20}, "seebeck_coefficient_at_that_power_factor_microvolt_per_K": {"300 K": -134, "600 K": -141, "900 K": -154}, "gap_of_these_bands_eV": 1.53}, "structure": {"cell": {"a": 12.27, "b": 3.815, "c": 14.417}, "sites": [["Sr", "4c", 0.0946, 0.25, 0.185], ["Sr", "4c", 0.1591, 0.25, 0.7607], ["Sr", "4c", 0.3752, 0.25, 0.4674], ["Sr", "4c", 0.3866, 0.25, 0.9028], ["C", "4c", 0.3515, 0.25, 0.097], ["N", "4c", 0.013, 0.25, 0.8795], ["N", "4c", 0.2204, 0.25, 0.3302], ["N", "4c", 0.2598, 0.25, 0.0622], ["N", "4c", 0.4448, 0.25, 0.1298]], "relaxed_in": "r²SCAN", "starting_structure": "a measured one from the Crystallography Open Database"}, "ground_state": {"method": "r²SCAN", "program": "dft", "energy_above_hull_meV_per_atom": 0, "magnetic_order": "none"}, "notes_on_the_results": {"notes": ["The bands have a gap of 1.53 eV, against a gap of 1.53 eV without spin–orbit coupling.", "The sums count the calculated bands' states within 1.2 eV of the band edges, with BoltzTraP2's limit on the Fermi function's argument (fd._FD_XMAX) set to 60. For the second set, our script finds the mean squared velocity at each energy in bins of 0.005 meV, on up to eight randomly shifted k-meshes.", "BoltzTraP2 interpolated the bands from 351 k-points that symmetry leaves distinct, and misses further points near the edges by about 1 meV. The crystal's lattice planes lie up to 14.4 Å apart, so each k-point near a band edge was put on a line of 16 across the zone, at right angles to those planes. As a check, the sums were repeated with lines of half as many, and with a Fourier series that is smoother from one line to the next, each time with other random shifts. That changes the given tables of Seebeck coefficients and conductivities by 2% or less, with a coefficient's size taken as at least 86 μV/K and at most 500. Any that it changes by over 5%, or doesn't give, is null, as is an axis's coefficient wherever its conductivity is. So is any mass or power factor that rests on one, or itself changes by over 10%, or whose best doping isn't settled.", "The undoped values hang on the gap, and the coefficient above all on the assumption that electrons and holes have the same relaxation time. At 900 K they hold only for a perfect crystal, since a real one's defects can outnumber so few carriers. At 300 and 600 K so few carriers cross the gap that they aren't given.", "A Seebeck coefficient is also null where the Fermi level would lie over 0.5 eV beyond the gap, which wasn't calculated."]}, "run_times": {"this_property": ["r²SCAN+SOC single point with band energies, 3 runs (36 atoms, 12 k-points): from 47 s (bands at 20 k-points) to 2.3 min (bands at 77 k-points) on 16 vCPUs (AMD EPYC), summing to 4.2 min.", "r²SCAN+SOC single point with band energies, 2 runs (36 atoms, 12 k-points, bands at 136 k-points): 11 to 41 min each on 16 vCPUs (Intel Xeon).", "BoltzTraP2, band interpolation and Boltzmann transport, 3 runs (36 atoms, 31 bands): from 16 s (190 irreducible k-points) to 24 s (351 irreducible k-points) on 4 vCPUs (AMD EPYC), summing to 63 s.", "Together these used 15 vCPU-hours."]}}